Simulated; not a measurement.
{"formula": "YAuSi", "space_group": "P6_3/mmc", "property": "electric field gradients and quadrupole couplings", "method": {"name": "r²SCAN", "program": "dft", "known_error": "These runs use's own PAW data, which differ from the ground state's."}, "notes": ["The gradients are for atoms at rest. Vzz is the tensor's principal value of largest size. A coupling is the size of eQVzz/h, for the isotope's tabulated quadrupole moment Q (Stone, IAEA, INDC(NDS)-0833, 2021).", "Spin–orbit coupling is left out, which can move the gradients at and beside Au. In our tests it moved some heavy elements' by next to nothing, and Bi's in Bi₂Se₃ by over half.", "The remaining notes are on the crystal's structure and ground state.", "A measured crystal that otherwise matches it is reported with a distortion to a lower symmetry, which the calculated one lacks."], "caution": "Some of these results are doubtful; see the notes after them.", "values": {"sites": {"Y": {"Vzz_1e21_V_per_m2": -0.38, "asymmetry": 0.0}, "Au": {"Vzz_1e21_V_per_m2": 35.1, "asymmetry": 0.0, "Vzz_axis": "along c", "isotope": "197Au", "quadrupole_coupling_size_MHz": 465, "highest_NQR_line_MHz": 232}, "Si": {"Vzz_1e21_V_per_m2": -0.7, "asymmetry": 0.0}}}, "structure": {"cell": {"a": 4.247, "c": 7.947}, "sites": [["Y", "2a", 0, 0, 0], ["Au", "2c", "1/3", "2/3", 0.25], ["Si", "2d", "1/3", "2/3", 0.75]], "relaxed_in": "r²SCAN", "starting_structure": "a measured one from the Crystallography Open Database"}, "ground_state": {"method": "r²SCAN", "program": "dft", "energy_above_hull_meV_per_atom": 0, "magnetic_order": "none"}, "notes_on_the_results": {"notes": ["By Löwdin's projections in the DFT code, Au's d orbitals hold 9.52 electrons, and dxy + dx²−y² − (dxz + dyz)/2 − dz² is −0.09, with z along the axis of Vzz. These counts move charge from anions to cations, so they compare only between sites with like neighbours, and to about 0.03 electron. A positive imbalance makes Vzz more positive, but uneven p orbitals, which aren't counted, often outweigh it.", "The gradient at Au is less sure than the known error says. Those of linear gold(I) were 11 to 38% too small, and those of square-planar gold(III) up to 1.9 mm/s off, most of all where the measured one is near zero.", "At Y and Si, a coarser mesh of k-points may change the gradient by up to a quarter, or by 0.04 × 10²¹ V/m² where it is small.", "The remaining notes are on the crystal's structure and ground state.", "The crystal's relaxation began in space group P6_3mc with 6 atoms in the primitive cell, and ended within 0.03 Å of the higher symmetry of space group P6_3/mmc."]}, "run_times": {"this_property": ["r²SCAN single point with electric field gradients (6 atoms, 3,971 k-points): 75 s on 4 vCPUs (Intel Xeon).", "r²SCAN single point with electric field gradients on a coarser k-mesh as a check (6 atoms, 1,800 k-points): 25 s on 4 vCPUs (Intel Xeon).", "r²SCAN single point (6 atoms, 1,008 k-points): 23 s on 4 vCPUs (Intel Xeon).", "Together these used 8.2 vCPU-minutes."]}}